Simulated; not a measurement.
{"formula": "Rb2TiBr5", "space_group": "Pmmm", "property": "refractive index and optical absorption", "method": {"name": "r²SCAN+U+rVV10 by independent particles, moved to HSE06's gap, without excitons, local fields, phonons or spin–orbit coupling", "program": "dft", "known_error": "We have no test on magnets, and in our tests on 54 other crystals with direct gaps over 1.2 eV, it missed the refractive index measured below the gap by 3% on average."}, "notes": ["In a magnet one shift for all transitions is crude, and those within an ion's own shell, which colour many such crystals, are missing.", "The onsets share the error of HSE06's gap. In our tests on 44 magnetic insulators of 3d metals, HSE06 missed the measured gap, mostly an edge of absorption, by 0.7 eV on average, and was usually too wide.", "The remaining notes are on the crystal's structure and ground state.", "In our tests on five chlorides and bromides, the gap in r²SCAN with a U was up to 1.5 eV too narrow.", "r²SCAN+U+rVV10 can choose the wrong magnetic order, or give one to a crystal that really has none.", "A U can give moments to a compound with one d electron that really has none, as it does the metal SrVO₃, and VO₂, whose ions really pair.", "With a U, an order of the d orbitals can distort a crystal far more than it really does."], "structure": {"cell": {"a": 5.166, "b": 7.384, "c": 7.449}, "sites": [["Rb", "1a", 0, 0, 0], ["Rb", "1g", 0, 0.5, 0.5], ["Ti", "1d", 0.5, 0, 0.5], ["Br", "1c", 0, 0, 0.5], ["Br", "4v", 0.5, 0.2449, 0.254]], "relaxed_in": "r²SCAN+U+rVV10 (U = 1.4 eV on Ti)", "starting_structure": "a calculated one, made by putting other elements into a structure from the Materials Project or the Crystallography Open Database and relaxing it with the learned potential PET-OMat"}, "values": {"refractive_index_at_long_wavelengths": 1.79, "electronic_permittivity": 3.22, "refractive_index_at_589_nm": 1.86, "refractive_index_at_589_nm_by_polarisation": {"along a": 1.83, "along b": 1.88, "along c": 1.86}, "birefringence_at_long_wavelengths": 0.041, "birefringence_at_589_nm": 0.059, "abbe_number": null, "onset_of_direct_absorption_at_1_per_μm_eV": 3.45, "onset_above_band_gap_eV": 0.85, "onset_of_direct_absorption_at_10_per_μm_eV": 3.65, "direct_absorption_at_589_nm_per_μm": 0, "efficiency_of_an_ideal_solar_cell_0.5_μm_thick_by_direct_absorption_percent": 1.6}, "ground_state": {"method": "r²SCAN+U+rVV10", "program": "dft", "energy_above_hull_meV_per_atom": 34, "magnetic_order": "antiferromagnetic"}, "notes_on_the_results": {"notes": ["Every transition is moved up by 0.83 eV, which makes the least direct gap 2.60 eV, as in HSE06. That is also its band gap.", "The transition across r²SCAN+U+rVV10's least direct gap is forbidden or nearly so: its Kane energy 2|p|²/m is under 0.01 eV. The first transition at that point whose mean Kane energy is 1 eV or more lies 2.23 eV higher.", "Direct absorption that is under 1 per μm, but can still matter in a thick piece, begins at the least direct gap of 2.60 eV.", "Some polarisation reaches 1 per μm at 3.41 eV, and at 3.56 eV all of them do, a spread of 0.15 eV. By axis, it is first reached at 3.56 eV along a, 3.41 eV along b and 3.46 eV along c.", "Up to 10 eV, the mean ε₂, smoothed by 0.1 eV, has peaks of 2.0 at 4.4 eV, 2.1 at 5.0 eV, 2.6 at 6.1 eV and 3.4 at 9.4 eV.", "The mean index rises by 0.0536 from 656 to 486 nm, for an Abbe number of 16.0, which doesn't count, since the crystal absorbs at or near those wavelengths.", "Sunlight (AM1.5G) offers 5.0 mA/cm² above the band gap of 2.60 eV, of which a film 500 nm thick on a mirror, with no reflection at its front, absorbs 0.8. With only the radiative loss of a perfect absorber with that gap, a film's efficiency would be 1.6%.", "The remaining notes are on the crystal's structure and ground state.", "The crystal's structure is within 0.1 Å of space group P4/mmm.", "The crystal's relaxation began in space group P4/mmm with 8 atoms in the primitive cell, and didn't keep that symmetry."]}, "run_times": {"this_property": ["HSE06 single point with band energies (16 atoms, 16 k-points, bands at 2 k-points, spin-polarised): 47 s on 16 vCPUs (Intel Xeon).", "r²SCAN+U+rVV10 single point with independent-particle optics (16 atoms, 4×4×4 k-mesh, 172 bands, k·p interpolation between the k-points, spin-polarised): 2.2 min on 16 vCPUs (Intel Xeon).", "r²SCAN+U+rVV10 single point with independent-particle optics (16 atoms, 4×4×4 k-mesh, 1 k-point for the optics, 43 empty bands, spin-polarised): 39 s on 16 vCPUs (AMD EPYC).", "Together these used 58 vCPU-minutes."]}}